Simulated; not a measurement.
{"formula": "CdTiO3", "space_group": "R-3", "property": "band gap", "method": {"name": "HSE06, without phonons or spin–orbit coupling, but for the values that name the coupling", "program": "dft"}, "notes": ["HSE06's band edges were sought on its k-mesh, at points where the ground state's bands lie at or near their edges, and where its own levels pointed to a narrower gap. So a place that symmetry doesn't fix is usually taken from those bands, and is only rough.", "Coordinates of k are in the reciprocal axes of the conventional cell."], "values": {"band_gap_eV": 4.66, "gap_type": "indirect", "valence_top_at": "near k = (0.51, −0.48, 0.44)", "conduction_bottom_at": "near k = (0.03, 0.24, 0.03)", "least_direct_gap_eV": 4.76, "least_direct_gap_at": "near k = (0, 0.35, 0.28)", "band_gap_with_spin_orbit_eV": 4.66}, "measured": ["Measured on TiCdO3 (R-3): band gap 3.98 eV (film, 125.07 nm, UV-Vis transmission).", "Measured on TiCdO3 (R-3): band gap 4.0 eV (film, 151.04 nm, UV-Vis transmission).", "Measured on TiCdO3 (R-3): band gap 4.03 eV (film, 174.85 nm, UV-Vis transmission)."], "structure": {"cell": {"a": 5.247, "c": 14.866}, "sites": [["Cd", "6c", 0, 0, 0.1368], ["Ti", "6c", 0, 0, 0.3505], ["O", "18f", 0.0112, 0.3896, 0.9259]], "relaxed_in": "r²SCAN", "starting_structure": "a calculated one from the Materials Project"}, "ground_state": {"method": "r²SCAN", "program": "dft", "energy_above_hull_meV_per_atom": 0, "band_gap_eV": 3.51, "magnetic_order": "none"}, "notes_on_the_results": {"notes": ["Spin–orbit coupling doesn't change the gap in r²SCAN on this structure, and so is taken not to change HSE06's."], "on_the_method": {"known_error": "In our tests on 35 oxides of early transition metals to which it gave over 4 eV, HSE06's gap was always wider than the measured one, mostly an edge of absorption, by 1.0 eV on average."}}, "run_times": {"this_property": ["HSE06 single point with band energies (10 atoms, 50 k-points, bands at 7 k-points): 13 s on 16 vCPUs (AMD EPYC).", "r²SCAN+SOC single point with band energies (10 atoms, 98 k-points, with a search for the band edges over many further k-points): 9 s on 16 vCPUs (AMD EPYC).", "Together these used 5.9 vCPU-minutes.", "Of these, the runs added for a study of the band edges with spin–orbit coupling (methods run: r²SCAN+SOC) used 2.4 vCPU-minutes.", "A calculation may also rest on runs that weren't added for it."]}}